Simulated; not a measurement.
{"formula": "BaLa2O4", "space_group": "Pnma", "property": "electronic permittivity and Born charges", "method": {"name": "HSE06 perturbation theory, with the ions held, on the structure from r²SCAN", "program": "dft", "known_error": "In our tests of HSE06 on 19 crystals without moments, the electronic permittivity was typically 2% from the measured one, and at worst 35% too low."}, "notes": ["The indices and the reflectance, at normal incidence, hold well below the gap and above the vibrations, and the polarisability is by Clausius and Mossotti's relation. A single permittivity is a mean over directions, and the single index and the reflectance follow from the mean electronic permittivity. The principal indices are listed lowest first, and the birefringence is their spread.", "Tensors have x along a and y in the plane of a and b, and a Born tensor is that of the atom at its site's listed position, with a row for each direction of the field. An element's sites are numbered in the structure's order.", "The structure's stability wasn't tested in HSE06.", "The remaining notes are on the crystal's structure and ground state.", "The gap in r²SCAN is typically 20 to 30% too narrow, by our tests."], "caution": "The crystal's structure or ground state is in some doubt; see the notes after the results.", "structure": {"cell": {"a": 10.715, "b": 3.703, "c": 12.652}, "sites": [["Ba", "4c", 0.2508, 0.25, 0.1456], ["La", "4c", 0.0733, 0.25, 0.8851], ["La", "4c", 0.0844, 0.25, 0.3886], ["O", "4c", 0.0685, 0.25, 0.5777], ["O", "4c", 0.2853, 0.25, 0.8219], ["O", "4c", 0.3726, 0.25, 0.5163], ["O", "4c", 0.4913, 0.25, 0.2837]], "relaxed_in": "r²SCAN", "starting_structure": "a calculated one from the Materials Project"}, "values": {"electronic_permittivity": 3.97, "refractive_index": 1.99, "principal_refractive_indices": [1.975, 1.992, 2.013], "birefringence": 0.038, "reflectance_below_the_gap": 0.11, "electronic_polarisability_Å3_per_formula_unit": 14.9, "electronic_permittivity_tensor": [[3.9, 0, 0], [0, 4.05, 0], [0, 0, 3.97]], "born_charges_e": [{"site": "Ba", "mean": 2.65, "tensor": [[2.76, 0, 0.06], [0, 2.63, 0], [0.01, 0, 2.55]]}, {"site": "La1", "mean": 4.01, "tensor": [[3.8, 0, -0.22], [0, 4.44, 0], [-0.1, 0, 3.77]]}, {"site": "La2", "mean": 4.03, "tensor": [[3.64, 0, -0.21], [0, 4.14, 0], [-0.16, 0, 4.32]]}, {"site": "O1", "mean": -2.65, "tensor": [[-2.51, 0, 0.03], [0, -2.81, 0], [0.13, 0, -2.63]]}, {"site": "O2", "mean": -2.7, "tensor": [[-3.08, 0, -0.07], [0, -2.85, 0], [-0.09, 0, -2.18]]}, {"site": "O3", "mean": -2.62, "tensor": [[-2.47, 0, 0.05], [0, -2.73, 0], [0.02, 0, -2.64]]}, {"site": "O4", "mean": -2.72, "tensor": [[-2.16, 0, 0.53], [0, -2.81, 0], [0.62, 0, -3.19]]}]}, "ground_state": {"method": "r²SCAN", "program": "dft", "energy_above_hull_meV_per_atom": 0, "magnetic_order": "none"}, "notes_on_the_results": {"notes": ["The field's k-mesh was a little too coarse. So the response is corrected by two thirds of the change that r²SCAN shows from that mesh to a converged one, since HSE06's electronic permittivity changed by about that share in our tests. Uncorrected, its mean is 3.93.", "The remaining notes are on the crystal's structure and ground state.", "Learned potentials relaxed some other structures of this formula and put them higher, and DFT didn't calculate them, so one may still be lower."]}, "run_times": {"this_property": ["HSE06 single point (28 atoms, 6 k-points): 82 s on 16 vCPUs (AMD EPYC).", "HSE06 DFPT permittivity and Born charges with their ground state (28 atoms, 6 k-points): 10 min on 16 vCPUs (AMD EPYC).", "r²SCAN DFPT permittivity and Born charges with their ground state, 2 runs (28 atoms): 47 s (6 k-points) and 3.1 min (20 k-points, 80-point k-mesh for the field's response in a reduced basis) on 16 vCPUs (AMD EPYC).", "Together these used 4.1 vCPU-hours."]}}